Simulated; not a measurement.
{"formula": "RbMnRuCl6", "space_group": "P312", "property": "magnetic ground state among collinear orders", "method": {"name": "r²SCAN+U+rVV10 (U = 1.7 eV on Mn)", "program": "dft", "known_error": "On oxides and halides with a U in our tests, it told rightly whether a magnet has a net moment or is an antiferromagnet in 158 of 184, missed measured ordered moments by 0.3 μB on average, and gave an order to 10 of 11 that really have none. Its competing phases and elements may have used any of our builds. Put on one zero, their energies agreed within 0.13 meV per atom in nine of ten, but about one magnetic run in fifty ended in another state."}, "notes": ["The moments are spins alone, and a site's is that within a sphere whose radius is about 0.4 of its atom's shortest bond. That holds only a third to three quarters of a 4d or 5d ion's spin."], "caution": "Some of these results are doubtful; see the notes after them.", "structure": {"cell": {"a": 6.338, "c": 7.273}, "sites": [["Rb", "1a", 0, 0, 0], ["Mn", "1d", "1/3", "2/3", 0.5], ["Ru", "1f", "2/3", "1/3", 0.5], ["Cl", "6l", 0.3748, 0.0188, 0.6906]], "relaxed_in": "r²SCAN+U+rVV10 (U = 1.7 eV on Mn)", "starting_structure": "a calculated one from the Alexandria database"}, "values": {"magnetic_order": "ferrimagnetic", "kind_of_order_is_decided_in_this_method": true, "net_moment_μB_per_formula_unit": 4.0, "magnetisation_T": 0.18, "site_moments_μB": {"Mn": 4.47, "Ru": -0.72}, "list_of_orders_from_another_structure_or_filling": [{"order": "parallel spins on Mn with Ru opposed", "energy_meV_per_magnetic_atom": -5.6}, {"order": "spins opposed in 2/3 of the Mn–Mn pairs at 6.34 Å and all at 7.27 Å", "energy_meV_per_magnetic_atom": -3.4}, {"order": "spins opposed in 2/3 of the Mn–Mn pairs at 6.34 Å and none at 7.27 Å", "energy_meV_per_magnetic_atom": -2.6}, {"order": "spins opposed in none of the Mn–Mn pairs at 6.34 Å and all at 7.27 Å", "energy_meV_per_magnetic_atom": -0.1}, {"order": "parallel spins", "energy_meV_per_magnetic_atom": 0}]}, "ground_state": {"method": "r²SCAN+U+rVV10", "program": "dft", "energy_above_hull_meV_per_atom": 46}, "notes_on_the_results": {"notes": ["By their coarse meshes of k-points, the list's energies can be several meV off.", "The runs in the list of orders had another structure, spin state or filling of the orbitals than the ground state, so their energies don't measure the coupling of its spins.", "Spins are opposed in all of the Mn–Ru pairs at 3.66 Å.", "This is the lowest state found from 18 collinear starts. The list's distances and energies, per Mn or Ru atom, are from rougher runs with fewer k-points, on one structure close to the final one. With the two compared states relaxed and with the full k-points, the best other state whose large spins aren't parallel lies 2.2 meV per Mn or Ru atom higher.", "Parallel spins gain 66 meV per Mn or Ru atom on leaving the crystal's symmetry, under which the electrons share a degenerate level's orbitals equally. That comes from filling some of those orbitals rather than others, together with the distortion, and mostly from the filling if the atoms hardly move.", "A distortion to a lower symmetry strains the crystal by up to 0.4% and shifts atoms by up to 0.02 Å, which is averaged out in the structure that is given. Before that averaging, Ru has 6 Cl (2 at 2.36 and 4 at 2.38 Å).", "The electrons with a U may settle in several states, and this is the lowest that a search found in this cell.", "The crystal has moments on Ru, which has no U, and in our tests on such compounds the gap in r²SCAN+U+rVV10 was typically a third of HSE06's.", "The ground state leaves out spin–orbit coupling, which is strong on Ru, and can change or remove the moments, and with them the order and any gap."]}}